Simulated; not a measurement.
{"formula": "Pb2UTeO8", "space_group": "P2_1/c", "property": "surface energy and band edges", "of": {"face": "(0 0 1)", "termination": "O, with Pb at 0.37 Å beneath it as cut"}, "method": {"name": "r²SCAN on a slab, with HSE06 for the band edges that are marked so", "program": "dft", "known_error": "In our tests on ten faces, ionisation energies were on average 0.4 eV off in HSE06 and 0.8 in r²SCAN, and up to 1.1 and 1.7 too low (MgO), and seven faces' affinities 0.3 and 0.4 eV off on average, and up to 0.9 and 1.2; the surface energy is untested."}, "notes": ["The cut breaks 4.4 U–O (2.25 Å) bonds per nm², besides 4.4 Pb–O (2.93 Å) contacts, for the two new faces together.", "The slab is bare and stoichiometric. A learned potential (PET-OMat) chose its cut and starting positions, from which r²SCAN relaxed it, with its middle held. A reconstruction may have been missed.", "The remaining notes are on the crystal's structure and ground state.", "Where empty 5f levels set the gap, that in r²SCAN can be far narrower than a hybrid functional's, and we haven't tested it against measurement.", "With spin–orbit coupling a gap in r²SCAN is usually too narrow, so it needn't be nearer the real one than the gap without."], "values": {"surface_energy_J_per_m2": 0.64, "ionisation_energy_eV": 6.09, "electron_affinity_eV": 4.06, "ionisation_energy_hse06_eV": 6.6, "electron_affinity_hse06_eV": 3.11, "gap_at_face_eV": 2.04, "tensile_surface_stress_averaged_over_directions_N_per_m": 0.4, "outer_atoms_move_out_from_slab_middle_A": {"O": -0.07}}, "structure": {"cell": {"a": 5.769, "b": 7.809, "c": 7.965, "beta": 90.81}, "sites": [["Pb", "4e", 0.4951, 0.1657, 0.6856], ["U", "2a", 0, 0, 0], ["Te", "2c", 0, 0, 0.5], ["O", "4e", 0.1097, 0.0274, 0.7317], ["O", "4e", 0.1296, 0.7304, 0.9961], ["O", "4e", 0.2949, 0.0662, 0.0659], ["O", "4e", 0.297, 0.0826, 0.4344]], "relaxed_in": "r²SCAN", "starting_structure": "a measured one from the Crystallography Open Database", "slab": {"atoms": 72, "thickness_A": 23.9, "surface_cell": {"a": 5.77, "b": 7.81, "gamma": 90.0}}}, "ground_state": {"method": "r²SCAN", "program": "dft", "energy_above_hull_meV_per_atom": 0, "magnetic_order": "none"}, "notes_on_the_results": {"notes": ["The band edges in HSE06 rest on its gap for the crystal, of 3.49 eV. Spin–orbit coupling, which is left out, may narrow this gap, as it does those of UO₃'s forms by 0.4 to 1.0 eV (Wei et al., 2025). Without it, HSE06's gaps for four of those are 0.3 to 1.3 eV wider than the measured ones. A uranyl group also absorbs light from about 2.5 eV (Skrodzki et al., 2018, Sci. Rep. 8, 11629), by an excitation within the group, which a band gap leaves out.", "The values leave out spin–orbit coupling, which takes the crystal's gap from 2.04 to 1.88 eV, and can move both band edges."]}, "run_times": {"this_property": ["The learned potential PET-OMat, first guess at the structure, which DFT may not use (24 atoms): 8 s on 4 vCPUs (Intel Xeon).", "The learned potential PET-OMat, screening and relaxations of candidate slabs, 3 runs (at most 128 atoms): from 1.9 min (1 face) to 7.2 min (14 faces) on 16 vCPUs (Intel Xeon), summing to 11 min.", "r²SCAN relaxation in a fixed cell, 8 runs (9 k-points, cell with vacuum): from 23 s (48 atoms, 8 steps) to 1.8 min (72 atoms, 6 steps) on 16 vCPUs, summing to 8.5 min.", "r²SCAN single point, 8 runs (cell with vacuum): from 28 s to 64 s (both of those: 72 atoms, 12 k-points) on 16 vCPUs, summing to 5.4 min.", "r²SCAN single point, 7 runs: from 30 s (24 atoms, 45 k-points) to 61 s (48 atoms, 6 k-points, cell with vacuum) on 4 vCPUs (Intel Xeon), summing to 5.7 min.", "r²SCAN single point with band energies, 4 runs (72 atoms, cell with vacuum): from 32 s (9 k-points, bands at 16 k-points) to 3.8 min (12 k-points, bands at 29 k-points) on 16 vCPUs, summing to 8.6 min.", "r²SCAN single point with band energies, 2 runs (24 atoms, bands at 1 k-point): 24 s (24 k-points) and 27 s (36 k-points) on 4 vCPUs (Intel Xeon).", "HSE06 single point with band energies (24 atoms, 36 k-points, bands at 1 k-point): 1.7 min on 16 vCPUs (AMD EPYC).", "HSE06 single point, 4 runs (48 atoms, cell with vacuum): from 19 min to 27 min (both of those: 6 k-points) on 16 vCPUs (Intel Xeon), summing to 93 min.", "Together these used 35 vCPU-hours.", "These runs were for 4 cuts of its faces together."]}}